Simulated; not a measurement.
{"formula": "Sc3TiRu4", "space_group": "R-3m", "property": "orbital make-up of the electronic states", "method": {"name": "r²SCAN, with Löwdin's projections of the states", "program": "our DFT code", "known_error": "In our tests on 61 crystals, our DFT code and VASP agreed within 0.05 eV on a centre and 1 point on a share nine times in ten, but another choice of orbitals often changes a share by 10 to 60% of itself, and typically moves a centre by 0.1 eV, or by 0.3 for an early metal's d and 0.7 for a metal's p."}, "notes": ["Our DFT code projects the states on free atoms' orbitals, made orthogonal by Löwdin's method, and our own script averages over energy, so counts and shares are approximate.", "A shell's centre is the mean energy of the middle 80% of its filled states, over all its element's atoms, and its marks are the means around their 10% and 90% points. Its count includes its share of the bonds, so a formally empty shell has one too.", "Energies are from the Fermi level, and states are counted down to −12 eV, or −17 for Sc 3d and Ti 3d. A shell may have gaps between its marks, so its centre is a mean and needn't be a level. Weight in a distant band can pull a mark far out, and the centre too.", "Densities of states are of both spins, and are converged to about 5%, except beside narrow peaks and in dips. Those at the Fermi level are averaged over about 0.1 eV, so beside a steep edge they take in its tail.", "The rest of the states lies in shells that aren't named, such as most elements' outer s, or in no orbital, as between the atoms. Most metals' empty p shells aren't projected on, so their neighbours' counts and shares take in part of that weight.", "The d shell of Sc is wide enough to take in part of the neighbours' states, so its weight in the filled states and at the Fermi level can be too high."], "structure": {"cell": {"a": 4.465, "c": 21.895}, "sites": [["Sc", "3a", 0, 0, 0], ["Sc", "6c", 0, 0, 0.2495], ["Ti", "3b", 0, 0, 0.5], ["Ru", "6c", 0, 0, 0.1279], ["Ru", "6c", 0, 0, 0.3785]], "relaxed_in": "r²SCAN", "starting_structure": "a calculated one from the Alexandria database"}, "values": {"filled_shells": {"Sc 3d": {"electrons_per_atom": 1.8, "centre_eV": -1.91, "lower_mark_eV": -3.4, "upper_mark_eV": -0.4}, "Ti 3d": {"electrons_per_atom": 2.7, "centre_eV": -1.97, "lower_mark_eV": -3.4, "upper_mark_eV": -0.5}, "Ru 4d": {"electrons_per_atom": 7.5, "centre_eV": -1.87, "lower_mark_eV": -3.3, "upper_mark_eV": -0.6}}, "states_at_the_fermi_level_per_eV_per_atom": 0.66, "mean_states_per_eV_per_atom_in_ranges_from_the_fermi_level": {"−1.5 to 0 eV": 1.37, "−0.3 to 0 eV": 0.91, "0 to 0.3 eV": 0.52, "0 to 1.5 eV": 0.29}, "shares_at_the_fermi_level_percent": {"Ru 4d": 40, "Sc 3d": 26, "Ti 3d": 11, "the rest": 23}, "states_at_the_fermi_level_per_eV_per_atom_of_its_element": {"Sc 3d": 0.46, "Ti 3d": 0.59, "Ru 4d": 0.53}}, "ground_state": {"method": "r²SCAN", "program": "our DFT code", "energy_above_hull_meV_per_atom": 9, "magnetic_order": "none"}, "notes_on_the_results": {"notes": ["Within 1.5 eV of the Fermi level the density of states, per eV and atom and averaged over about 0.1 eV, is highest (1.86) at −1.00 eV. Within 1.5 eV of the Fermi level it is lowest (0.093) at +1.25 eV."]}, "run_times": {"this_property": ["Our DFT code, r²SCAN single point with density of states (8 atoms, 9×9×9 k-mesh, 17×17×17 k-mesh for the density of states): 23 s on 16 vCPUs (AMD EPYC)."]}}